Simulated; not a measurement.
{"material": "Bi₂Te₃ on ZrS₂", "family": "stacked monolayers of unlike semiconductors", "design": {"first": "ZrS2", "second": "Bi2Te3"}, "what": "The band offsets of one monolayer on another. The barrier for an electron is the second sheet's conduction edge less the first's, and for a hole the first's valence edge less the second's. Where a sheet's two faces are of different elements, the one named last faces the other sheet. A polar sheet's free structure may be given either way up. No sheet's stability was tested. Structures are Cartesian, in Å.", "method": "The programs are VASP 6.6.1 (our patched build r9) and our DFT code, both without spin polarisation. Each free sheet is relaxed in r²SCAN+rVV10 in VASP, within its structure type, after a rough relaxation in PBEsol. Its band edges against the vacuum are from HSE06 in VASP, plus a shift by spin–orbit coupling. Its r²SCAN edges, which are given for comparison, are also VASP's, without the coupling. For ZrS₂, the spin–orbit shift is from r²SCAN in VASP. For Bi₂Te₃, the spin–orbit shift is the difference between HSE06's bands with and without the coupling, in our DFT code. That sheet's bands are then interpolated onto a finer k-mesh, with the help of r²SCAN's bands with the coupling, also from our DFT code. A slightly strained common cell gives the spacing, the binding and the dipole that joining makes, which is added to the offsets. The stack is relaxed in r²SCAN+rVV10 in VASP, with no dipole correction. Its binding and dipole are from single points in r²SCAN+rVV10 in our DFT code, with a dipole correction and without spin–orbit coupling. The common cell stands for a twisted or incommensurate stack, on which the spacing and binding depend. The sheets' mixing of states and screening of each other are left out, as are excitons, and an alloy is one ordered cell. The check against measurements used only VASP, with spin–orbit shifts from r²SCAN, so the steps in our DFT code are untested against measurement.", "check_against_measurements": {"summary": "No barrier for electrons was scored against a measurement in this family. Five between dichalcogenides of Mo, W or Pt were missed by 0.07 eV on average (Baranowski 2017, Li 2021, Catanzaro 2023, Zhao 2024, Zhang 2025). The one that was found for another sheet, from MoS₂ into BN, is converted from two measurements for holes that disagree (Xing 2020, Huberich 2026), and the calculation is 1.3 eV under their mean. The barrier for holes failed its check, mostly through doubtful measurements that it missed by up to 2.8 eV, as from WSe₂ into SnS₂ (Zribi 2019). It was 0.4 to 0.5 eV too small into BN from three dichalcogenides (Ulstrup 2019, Sushko 2020, Magorrian 2022), and 0.4 too large from MoSe₂ into PbI₂ (Xiao 2020). From WS₂ into GaS it is 0.97 eV, against 0.58 for stoichiometric GaS and 0.92 for a sulphur-poor film (Lu 2021). The least change below is a guess from those misses. No binding energy was checked.", "properties": {"barrier for electrons": {"bar": "unchecked", "least_change_taken_as_resolved": "0.6 eV"}}, "failed": {"barrier for holes": "an error in a change of 1.12 eV, against a bar of 0.35 and 1.07 for predicting no change, mostly through three doubtful measurements among nine"}}, "caution": "Some of these results are doubtful; see the notes after them.", "first": {"name": "ZrS2", "formula": "ZrS2", "structure_type": "octahedra, like CdI₂", "edges_against_the_facing_vacuum_eV": {"r2SCAN": {"valence": -6.782, "conduction": -5.244}, "HSE06": {"valence": -7.099, "conduction": -5.074}, "HSE06_with_spin_orbit_shift": {"valence": -7.056, "conduction": -5.076}}, "edges_in_this_cell's_zone": ["Γ", "M"], "gap_eV": 1.981, "least_direct_gap_eV": 2.562, "vacuum_rise_from_far_to_facing_side_eV": -0.0, "before_relaxing": {"symbols": ["S", "Zr", "S"], "cell": [[3.6751, 0.0, 0.0], [-1.83755, 3.18273, 0.0], [0.0, 0.0, 16.900193]], "positions": [[-0.0, 2.12182, 7.0], [0.0, 0.0, 8.450097], [1.83755, 1.06091, 9.900193]]}, "relaxed": {"symbols": ["S", "Zr", "S"], "cell": [[3.678316, 0.0, 0.0], [-1.839158, 3.185515, 0.0], [0.0, 0.0, 16.88292]], "positions": [[-0.0, 2.123677, 7.0], [-0.0, 0.0, 8.44146], [1.839158, 1.061838, 9.88292]]}}, "second": {"name": "Bi2Te3", "formula": "Bi2Te3", "structure_type": "five planes, like Bi₂Te₃", "edges_against_the_facing_vacuum_eV": {"r2SCAN": {"valence": -5.629, "conduction": -4.309}, "HSE06": {"valence": -5.79, "conduction": -4.307}, "HSE06_with_spin_orbit_shift": {"valence": -5.586, "conduction": -5.146}}, "edges_in_this_cell's_zone": ["0.28 Å⁻¹ from Γ", "Γ"], "gap_eV": 0.439, "least_direct_gap_eV": 0.609, "vacuum_rise_from_far_to_facing_side_eV": -0.0, "before_relaxing": {"symbols": ["Te", "Bi", "Te", "Bi", "Te"], "cell": [[4.5, 0.0, 0.0], [-2.25, 3.897114, 0.0], [0.0, 0.0, 20.0]], "positions": [[0.0, 0.0, 7.0], [0.0, 2.598076, 8.5], [2.25, 1.299038, 10.0], [0.0, 0.0, 11.5], [0.0, 2.598076, 13.0]]}, "relaxed": {"symbols": ["Te", "Bi", "Te", "Bi", "Te"], "cell": [[4.37051, 0.0, 0.0], [-2.185255, 3.784972, 0.0], [0.0, 0.0, 21.554565]], "positions": [[0.0, 0.0, 7.0], [-0.0, 2.523315, 8.7212], [2.185255, 1.261657, 10.777283], [-0.0, 0.0, 12.833365], [0.0, 2.523315, 14.554565]]}}, "alignment": "type I, with both carriers lowest in Bi₂Te₃", "barriers_from_first_into_second_eV": {"electron": -0.239, "hole": -1.302}, "stack": {"principal_strains": [[0.0146, 0.0146], [-0.014, -0.014]], "spacing_A": 3.466, "rigid_binding_meV_per_A2": 13.36, "rise_of_second_sheet_by_the_dipole_eV": -0.169, "before_relaxing": {"symbols": ["S", "Zr", "S", "S", "Zr", "S", "S", "Zr", "S", "S", "Zr", "S", "Te", "Bi", "Te", "Bi", "Te", "Te", "Bi", "Te", "Bi", "Te", "Te", "Bi", "Te", "Bi", "Te"], "cell": [[7.464051, 0.0, 0.0], [-3.732026, 6.464057, 0.0], [0.0, 0.0, 27.929485]], "positions": [[-0.0, 2.154686, 7.0], [0.0, 0.0, 8.44146], [1.866013, 1.077342, 9.88292], [-1.866013, 5.386715, 7.0], [-1.866013, 3.232029, 8.44146], [-0.0, 4.309371, 9.88292], [3.732025, 2.154686, 7.0], [3.732025, 0.0, 8.44146], [5.598038, 1.077342, 9.88292], [1.866012, 5.386715, 7.0], [1.866012, 3.232029, 8.44146], [3.732025, 4.309371, 9.88292], [4.042025, 2.324686, 20.929485], [2.798017, 0.17, 19.208285], [1.554008, 2.324686, 17.152202], [4.042025, 2.324686, 15.09612], [2.798017, 0.17, 13.37492], [0.31, 4.479371, 20.929485], [-0.934009, 2.324685, 19.208285], [-2.178017, 4.479372, 17.152202], [0.31, 4.479371, 15.09612], [-0.934009, 2.324685, 13.37492], [0.31, 0.17, 20.929485], [2.798016, 4.479371, 19.208285], [5.286034, 0.17, 17.152202], [0.31, 0.17, 15.09612], [2.798016, 4.479371, 13.37492]]}, "relaxed": {"symbols": ["S", "Zr", "S", "S", "Zr", "S", "S", "Zr", "S", "S", "Zr", "S", "Te", "Bi", "Te", "Bi", "Te", "Te", "Bi", "Te", "Bi", "Te", "Te", "Bi", "Te", "Bi", "Te"], "cell": [[7.464051, 0.0, 0.0], [-3.732026, 6.464057, 0.0], [0.0, 0.0, 27.950053]], "positions": [[-0.000616, 2.155927, 7.0], [-0.000632, 0.000944, 8.421061], [1.859365, 1.082874, 9.835184], [-1.86327, 5.386564, 7.003992], [-1.862941, 3.23236, 8.418309], [0.001598, 4.309542, 9.848576], [3.732621, 2.153058, 7.00588], [3.732619, -0.00132, 8.417917], [5.59651, 1.072623, 9.840014], [1.863483, 5.387337, 7.002372], [1.863041, 3.232045, 8.417965], [3.739013, 4.308563, 9.826414], [4.041732, 2.324274, 20.948691], [2.797079, 0.169385, 19.206062], [1.556035, 2.322096, 17.129076], [4.04431, 2.32281, 15.050167], [2.805383, 0.159967, 13.302501], [0.310247, 4.479564, 20.949977], [-0.933926, 2.32475, 19.205854], [-2.18224, 4.479245, 17.130221], [0.307434, 4.478569, 15.053004], [-0.926802, 2.331635, 13.297753], [0.310029, 0.169904, 20.950053], [2.798732, 4.479263, 19.205434], [5.288181, 0.172994, 17.128412], [0.309929, 0.172855, 15.050429], [2.783334, 4.482741, 13.310545]]}}, "notes_on_the_results": {"warnings": ["One barrier is too near zero for this method to settle the type of alignment."]}, "run_times": ["HSE06 bands of a free sheet in our DFT code, on 12×12 k-points (5 atoms): 51 s on 16 vCPUs (AMD EPYC).", "HSE06 bands of a free sheet with spin–orbit coupling in our DFT code, on 12×12 k-points (5 atoms): 3,155 s on 16 vCPUs (Intel Xeon).", "r²SCAN bands of a free sheet with spin–orbit coupling in our DFT code, on 24×24 k-points (5 atoms): 75 s on 16 vCPUs (Intel Xeon).", "single point in r²SCAN+rVV10, in our DFT code, 3 runs (12 to 27 atoms): 9 to 43 s each on 8 vCPUs (AMD EPYC, Intel Xeon)."]}